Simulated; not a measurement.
{"formula": "BaBi2O6", "space_group": "Fddd", "property": "lattice thermal conductivity", "of": {"temperature_K": 300}, "method": {"name": "the phonons' Boltzmann equation by relaxation times, with three-phonon and isotope scattering, and wave-like tunnelling between branches, on forces from r²SCAN", "program": "The DFT code and phono3py 4.13, with our own scripts for the force constants", "known_error": "In our tests near 300 K, some in PBEsol, crystals that were too anharmonic for this method or had imaginary modes came out at 0.3 to 4 times the measured value."}, "notes": ["The crystal is taken as perfectly ordered, and any mixing of its elements on one kind of site, as in a solid solution, would usually lower the conductivity, and greatly if their masses differ widely.", "An element's sites are numbered in the order in which the structure lists them.", "Wavevectors q are in the reciprocal axes of the conventional cell.", "The vibrations are calculated without spin–orbit coupling, which can shift them with such heavy atoms.", "The remaining notes are on the crystal's structure and ground state.", "The gap in r²SCAN is typically 20 to 30% too narrow, by our tests."], "caution": "Some of these results are doubtful; see the notes after them.", "structure": {"origin_choice": 2, "cell": {"a": 7.96, "b": 8.138, "c": 19.291}, "sites": [["Ba", "8a", 0.125, 0.125, 0.125], ["Bi", "16g", 0.125, 0.125, 0.5403], ["O", "16e", 0.4572, 0.125, 0.125], ["O", "32h", 0.087, 0.3695, 0.027]], "relaxed_in": "r²SCAN", "starting_structure": "a guess, made by putting other elements into another crystal's structure, and relaxing or resizing it with learned potentials"}, "values": {"conductivity_W_per_m_K": null}, "ground_state": {"method": "r²SCAN", "program": "dft", "energy_above_hull_meV_per_atom": 24, "magnetic_order": "none"}, "notes_on_the_results": {"notes": ["The conductivity isn't settled, since the fitted force constants give imaginary phonons, among them one of 12i cm⁻¹ at q = (2/5, 0, 0) (in the Brillouin zone of Fddd), moving the atoms mostly along c, with 60% of its kinetic energy on Bi, 22% on Ba and 18% on O (11% on O2), so the crystal may be unstable at 0 K in this method, though the error from the fit or the k-points can be as large in a soft mode.", "With the imaginary modes simply left out, phono3py gives 2.6 W/(m K) at 300 K, as a mean over directions, with principal values from 2.1 to 3.3. That is by relaxation times and tunnelling, and without four-phonon scattering. It may be far off, and counts as no value. In our test in DFT, five real crystals with modes of up to 110i cm⁻¹ came out at 0.3 to 1.9 times their measured conductivities.", "A separate calculation of its harmonic spectrum, by frozen waves, found no imaginary mode at its own wavevectors.", "The remaining notes are on the crystal's structure and ground state.", "The crystal lies 24 meV per atom above another structure of this formula, one built by analogy with a form of SrBi₂O₆, in space group P-31m."]}, "run_times": {"this_property": ["Drawing of randomly displaced supercells: 2 s on 4 vCPUs (Intel Xeon).", "r²SCAN single point, 82 runs: from 10 s (54 atoms, 6 k-points) to 58 s (90 atoms, 2×2×2 k-mesh) on 16 vCPUs, summing to 29 min.", "r²SCAN DFPT permittivity and Born charges with their ground state (18 atoms, 75 k-points, further k-points of its own for the field's response): 72 s on 16 vCPUs (AMD EPYC).", "phono3py, harmonic phonons, after a fit of force constants to given forces (18 atoms, 420 q-points): 58 s on 16 vCPUs (Intel Xeon).", "phono3py, phonon Boltzmann transport by relaxation times with three-phonon scattering, after a fit of force constants to given forces (18 atoms, 420 q-points): 2.7 min on 16 vCPUs (Intel Xeon).", "Together these used 9.1 vCPU-hours."]}}